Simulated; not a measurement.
{"formula": "TlFeO3", "space_group": "Pnma", "property": "altermagnetism and spin splitting", "method": {"name": "r²SCAN+U (U = 2.5 eV on Fe)", "program": "dft", "known_error": "Its classing of a given order agreed with a second analysis for all 137 antiferromagnets in our tests, and r²SCAN overstated the largest splitting by 40% in the one metal that we set against photoemission (Yang et al., arXiv:2405.12575)."}, "notes": ["A mean splitting is over a k-mesh with points where symmetry allows no splitting, which in our tests made it typically 5% too low, and can hide most of a small one.", "The remaining notes are on the crystal's structure and ground state.", "In our tests on oxides, the gap in r²SCAN with a U missed measured ones by 0.5 eV on average, and was about as often too wide as too narrow.", "r²SCAN+U can choose the wrong magnetic order, or give one to a crystal that really has none."], "values": {"is_altermagnet": true, "largest_spin_moment_within_a_sphere_μB": 3.96, "wave_type": "d", "mean_splitting_in_the_top_1_eV_of_filled_states_eV": 0.022, "mean_splitting_in_the_bottom_1_eV_of_empty_states_eV": 0.013, "largest_splitting_in_those_filled_states_eV": 0.176, "is_clearly_below_other_sorts_of_order": true, "best_other_order_less_best_altermagnet_meV_per_magnetic_atom": 23}, "structure": {"cell": {"a": 5.479, "b": 7.826, "c": 5.338}, "sites": [["Tl", "4c", 0.0504, 0.25, 0.4832], ["Fe", "4a", 0, 0, 0], ["O", "4c", 0.4467, 0.25, 0.6125], ["O", "8d", 0.1986, 0.5608, 0.6955]], "relaxed_in": "r²SCAN+U (U = 2.5 eV on Fe)", "starting_structure": "a measured one from the Crystallography Open Database"}, "ground_state": {"method": "r²SCAN+U", "program": "dft", "energy_above_hull_meV_per_atom": 30, "magnetic_order": "antiferromagnetic"}, "notes_on_the_results": {"notes": ["In the calculated order, spins are opposed in all of the Fe–Fe pairs at 3.82 Å and in all at 3.91 Å. The real crystal's pattern can be another.", "It is an altermagnet, of d-wave type. No translation or inversion takes one spin's atoms to the other's, but a twofold screw rotation does. So the two spins' bands are split, with a sign that changes across two surfaces through Γ. Of the orders that were searched, the best that isn't an altermagnet lies 23 meV per Fe higher. That compares the best order of each sort on the structure and k-points of the search's rougher runs, and so leaves out what each gains by relaxing. An order that alternates from cell to cell is no altermagnet. For each of the 7 distinct ways to double the cell, the one that is most like this order was also run, with no atom moved from this order's own relaxed structure. The lowest of those, which alternates across the (010) planes, lies 24 meV per Fe higher. The energy that is given for the best other order counts the lowest of the doubled cells too.", "The splittings leave out spin–orbit coupling, and are between each band and the same band of the other spin at its k-point. The largest splitting found in the top 1 eV of the filled states is 0.18 eV, between −0.81 and −0.63 eV from the valence top, at a point near k = (0, 0.4, 0.14). Bands are paired in order of energy, which understates a splitting where they cross. Here k is in the reciprocal axes of the conventional cell."]}, "run_times": {"this_property": ["r²SCAN+U single point, 8 runs (spin-polarised): from 17 s (20 atoms, 128 k-points) to 52 s (40 atoms, 64 k-points) on 16 vCPUs (AMD EPYC), summing to 4.2 min."]}}